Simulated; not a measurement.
{"formula": "CaFe2SiC", "space_group": "Cmcm", "property": "electric field gradients and quadrupole couplings", "method": {"name": "r²SCAN", "program": "dft", "known_error": "In our tests on 74 crystals, none a known magnet or with a U, 83 quadrupole couplings lay typically 10% from the measured ones, but small ones can be far off, and in four salts with nearly degenerate d orbitals Fe's Mössbauer splittings were mostly 1.6 to 3 times too large."}, "notes": ["The gradients are for atoms at rest. Vzz is the tensor's principal value of largest size. A coupling is the size of eQVzz/h, for the isotope's tabulated quadrupole moment Q (Stone, IAEA, INDC(NDS)-0833, 2021).", "The gradients are those of the magnetic state, whose order, uneven filling of the orbitals or slight distortion can give a site a gradient or an asymmetry that the structure's symmetry forbids. Where it makes a site's atoms differ, the largest is given. An NQR line leaves out the hyperfine field of that order, which would split it.", "The remaining notes are on the crystal's structure and ground state.", "r²SCAN puts the magnetic metals Cr, Fe and Co too low in energy beside many of their compounds, so one that has been made can seem unstable, most of all where that element is among its competing phases.", "r²SCAN can give a metal moments that are too large, or that the real one lacks, and can choose the wrong order."], "caution": "Some of these results are doubtful; see the notes after them.", "values": {"sites": {"Ca": {"Vzz_1e21_V_per_m2": 1.42, "asymmetry": 0.49, "Vzz_axis": "along b (towards a neighbouring Si)", "isotope": "43Ca", "quadrupole_coupling_size_MHz": 1.4, "highest_NQR_line_MHz": 0.293}, "Fe": {"Vzz_1e21_V_per_m2": 3.58, "asymmetry": 0.22}, "Si": {"Vzz_1e21_V_per_m2": 2.96, "asymmetry": 0.56}, "C": {"Vzz_1e21_V_per_m2": -2.87, "asymmetry": 0.25}}}, "structure": {"cell": {"a": 3.679, "b": 10.471, "c": 7.027}, "sites": [["Ca", "4c", 0, 0.4564, 0.25], ["Fe", "8f", 0, 0.1667, 0.0556], ["Si", "4c", 0, 0.7328, 0.25], ["C", "4a", 0, 0, 0]], "relaxed_in": "r²SCAN", "starting_structure": "a calculated one, made by putting other elements into a structure from the Materials Project or the Crystallography Open Database and relaxing it with the learned potential PET-OMat"}, "ground_state": {"method": "r²SCAN", "program": "dft", "energy_above_hull_meV_per_atom": 140, "magnetic_order": "antiferromagnetic"}, "notes_on_the_results": {"notes": ["At Fe, Si and C, a coarser mesh of k-points may change the gradient by up to a quarter, or by 0.04 × 10²¹ V/m² where it is small."]}, "run_times": {"this_property": ["r²SCAN single point with electric field gradients, 2 runs (20 atoms, spin-polarised): 67 s (336 k-points) and 95 s (700 k-points) on 16 vCPUs (AMD EPYC)."]}}